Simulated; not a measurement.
{"material": "amorphous SiO₂/largely crystalline HfO₂ with an oxide layer of 50% Ga and 50% Yb", "family": "dipole layers between amorphous silica and largely crystalline hafnia", "design": {"dopant": "Ga", "codopant": "Yb", "share": 50}, "added_cations_1e14_per_cm2": {"Ga": 3.63, "Yb": 3.63}, "method": "Learned potentials made this structure. NEP89 quenched the two films, and PET-MAD relaxed them, and then, with every mass set to 25 u, melted the middle of the stack at 5000 K, held it at 3200 K for 4.5 ps, cooled it to 1400 K in 9 ps and then to 100 K, and relaxed it. r²SCAN in VASP at 420 eV (PAW, Γ point, dipole correction) then relaxed it for up to 12 steps, towards 0.12 eV/Å. Atoms tagged 0 stayed where the potentials put them, and those tagged 2 moved as one body. A threshold shift is the vacuum step of a blank, which is the same stack with a layer of HfO₂, less this stack's. The learned potential is poor for open 4f shells, so it melted Lu in place of Yb, and only the DFT relaxation tells the two apart. There Yb is trivalent, with its 4f electrons held in the core, so their levels are left out of the gap. Our DFT code has no PAW file of Eu, Gd or Yb with 4f in the core, so VASP calculated these cells. The undoped ones are our DFT code's.", "check_against_measurements": "This method missed its check: for six elements, differences between mean shifts were 0.32 V off, where 0.25 was allowed and predicting no change gives 0.44. That supports a large change's direction, and not its size. The other quantities are unchecked. No measured shift was compared for Ga. No measured shift was compared for Yb.", "limits": "There is no silicon channel, gate metal or fixed charge, and the layer was put at the interface by hand. The potentials have no explicit long-range electrostatics. PET-MAD's energies favour large dipoles more than r²SCAN's do, so it probably exaggerates differences between layers. The slab's free faces can set its gap. The melt's height is fixed by an assumed volume for each oxide, which the added thickness mostly repeats.", "note": "This is one small glass. Its step scatters from glass to glass by 0.6 to 1.2 V, depending on the layer, so only the mean of many is a prediction. A state's shares are of its weight inside VASP's PAW spheres, and another division would give other shares.", "zero_of_the_shifts": "The blank only adds HfO₂ to HfO₂, which should shift nothing, yet its vacuum step lies 0.26 ± 0.05 V from that of the stack with no layer, for an unknown cause. So the zero of these shifts is unsure by about that much, and those from the blank were mostly more negative than the measured ones.", "threshold_shift_of_all_cells_V": {"mean": 0.029, "standard_error": 0.077, "cells": 128, "mean_from_the_stack_with_no_layer": 0.294}, "r2SCAN": {"vacuum_step_hafnia_less_silica_eV": -1.121, "slab_gap_eV": 4.167, "highest_filled_state_shares": {"O": 0.91, "Si": 0.0, "Hf": 0.05, "Yb": 0.03, "Ga": 0.01}, "lowest_empty_state_shares": {"O": 0.48, "Si": 0.11, "Hf": 0.04, "Yb": 0.06, "Ga": 0.31}, "threshold_shift_V": 0.17, "largest_force_left_eV_per_angstrom": 0.941, "dopants": {"Ga": {"effective_coordination_number": 4.14, "oxygen_bond_angstrom": 1.868, "share_of_its_oxygens_on_Si": 0.47, "share_of_its_oxygens_on_Hf": 0.53}, "Yb": {"effective_coordination_number": 5.94, "oxygen_bond_angstrom": 2.263, "share_of_its_oxygens_on_Si": 0.22, "share_of_its_oxygens_on_Hf": 0.78}}, "Si_O_Si_bridges": 43, "oxygens_on_one_Si": 10, "O_O_bonds": 0}, "structure_from_the_learned_potentials": {"cell_angstrom": [10.5, 10.5, 29.0], "elements": "O O O O Si O O Si O O O Si O O Si O O Si O O O O O O O O O O Si O Si O Si O O Si O Si O O O O Si O Si O O Si O O Si Si Si O O Si O O O O O Si Si O Si Si O Si Si Si O O O O O O O O O O Hf Hf Hf Hf Hf O Hf O O Hf Hf O O O O O O O O Hf O O O Hf Hf O Hf O O Hf Hf O Hf O O Hf O O O O O O Hf O O Hf Hf Hf O O Hf Hf Hf O Hf O O O O O O O O O O O Yb O O Yb Yb O Ga O O O O O O Ga Ga O Yb Ga", "tags": "01000010101100001000110010110110011101110110101010101000111111100011011021212121222121112212122222112212122111122221211112211211211122221111122111111111111111111111", "positions_angstrom": [[1.927, 1.31, 7.706], [7.492, 10.364, 12.216], [3.949, 4.829, 5.934], [0.362, 1.265, 5.585], [1.901, 1.433, 6.073], [4.692, 8.739, 5.45], [6.543, 8.148, 13.023], [2.369, 4.428, 6.064], [1.338, 2.156, 15.384], [0.579, 6.617, 7.508], [0.254, 6.109, 12.154], [6.343, 4.097, 12.19], [9.398, 4.539, 7.285], [5.057, 4.369, 8.135], [8.849, 8.543, 6.13], [2.846, 0.21, 5.558], [0.663, 8.758, 11.676], [0.757, 1.27, 8.822], [10.086, 7.746, 5.409], [2.122, 8.178, 5.929], [6.836, 2.567, 12.388], [8.887, 8.054, 12.359], [7.41, 8.107, 5.497], [7.438, 3.297, 8.511], [2.803, 3.738, 11.3], [5.612, 6.641, 6.744], [4.871, 7.752, 9.365], [2.432, 8.158, 10.024], [5.364, 5.053, 6.704], [0.794, 5.572, 17.947], [3.462, 4.902, 12.186], [6.166, 9.104, 7.568], [8.04, 3.655, 7.034], [0.863, 3.027, 18.242], [0.248, 4.981, 9.612], [8.271, 7.464, 9.121], [9.86, 1.13, 8.017], [10.378, 2.784, 14.834], [2.669, 0.052, 11.23], [0.707, 2.24, 10.051], [2.357, 2.89, 5.511], [7.41, 8.439, 10.218], [7.504, 8.752, 11.834], [6.804, 4.389, 6.223], [0.778, 5.373, 13.534], [1.598, 4.3, 7.52], [4.337, 8.69, 11.737], [5.981, 8.136, 6.261], [6.691, 0.94, 14.464], [1.528, 5.65, 5.31], [4.26, 10.264, 11.305], [9.491, 1.085, 6.43], [6.508, 4.56, 9.071], [8.904, 10.156, 5.978], [3.611, 9.394, 7.756], [0.962, 7.053, 5.991], [4.86, 4.406, 12.836], [9.62, 7.235, 10.011], [7.384, 6.034, 8.924], [0.832, 10.243, 9.451], [6.145, 4.349, 10.6], [6.508, 1.061, 12.866], [3.846, 7.621, 10.604], [8.875, 8.168, 7.704], [4.966, 9.235, 8.647], [0.256, 5.11, 8.023], [3.759, 6.158, 11.214], [10.161, 7.486, 11.524], [3.306, 9.262, 6.157], [1.625, 9.464, 10.581], [4.977, 10.365, 9.817], [8.444, 2.309, 6.21], [2.578, 6.596, 23.628], [2.543, 0.279, 19.97], [2.574, 1.346, 23.631], [9.445, 9.6, 16.219], [6.076, 9.036, 23.687], [2.678, 2.876, 19.988], [4.323, 1.386, 21.677], [4.604, 0.157, 17.908], [9.576, 5.224, 22.157], [4.326, 2.639, 23.261], [0.827, 7.888, 23.259], [9.696, 4.162, 17.906], [7.825, 7.889, 23.258], [0.537, 0.404, 17.812], [0.601, 6.804, 19.574], [9.688, 0.265, 19.997], [7.825, 1.388, 21.676], [0.826, 2.638, 23.26], [0.976, 1.476, 19.558], [2.576, 9.036, 23.69], [4.36, 5.288, 18.006], [0.828, 4.11, 21.871], [0.822, 1.387, 21.675], [2.576, 3.787, 23.688], [9.575, 6.593, 23.629], [7.823, 6.638, 21.674], [2.429, 5.282, 13.378], [0.572, 0.206, 15.824], [6.074, 6.595, 23.629], [9.576, 3.784, 23.682], [4.374, 8.089, 18.155], [2.578, 10.474, 22.162], [9.557, 9.444, 18.338], [6.076, 1.346, 23.631], [6.076, 5.225, 22.158], [3.769, 0.832, 15.5], [9.595, 5.429, 19.971], [7.808, 6.646, 19.576], [4.229, 1.504, 19.431], [7.826, 9.361, 21.871], [6.076, 10.475, 22.161], [9.576, 9.033, 23.682], [6.076, 3.786, 23.686], [7.62, 1.522, 19.552], [4.324, 6.636, 21.672], [3.484, 7.09, 15.728], [6.198, 7.922, 19.908], [3.521, 2.479, 17.716], [6.15, 5.428, 20.041], [4.326, 4.109, 21.872], [4.326, 7.887, 23.259], [8.998, 2.826, 19.145], [6.216, 6.058, 15.454], [7.826, 2.639, 23.26], [6.071, 9.312, 18.426], [4.384, 5.318, 16.023], [4.326, 9.359, 21.872], [4.829, 3.364, 15.515], [2.518, 4.188, 18.41], [4.571, 6.641, 19.543], [9.578, 10.474, 22.159], [0.83, 9.361, 21.872], [2.576, 5.224, 22.159], [7.825, 4.111, 21.87], [5.975, 0.162, 20.084], [8.312, 7.416, 14.994], [6.043, 2.361, 18.71], [0.751, 8.174, 18.108], [9.568, 3.532, 16.026], [9.576, 1.342, 23.632], [0.825, 6.635, 21.674], [2.567, 5.832, 19.9], [0.198, 3.831, 13.608], [0.366, 6.219, 14.793], [3.873, 9.266, 16.212], [9.764, 1.293, 14.554], [7.77, 0.114, 18.14], [5.595, 1.505, 16.357], [1.436, 7.105, 16.266], [2.534, 4.452, 16.287], [7.63, 6.701, 16.51], [7.733, 8.001, 17.869], [1.765, 9.19, 15.591], [6.087, 9.454, 16.209], [5.002, 0.712, 12.353], [8.113, 5.49, 17.778], [9.411, 7.991, 19.822], [3.088, 2.583, 15.857], [7.12, 6.576, 13.843], [7.389, 5.139, 12.814], [7.756, 9.552, 14.93], [1.341, 3.832, 10.362]]}, "structure_after_r2SCAN": {"cell_angstrom": [10.5, 10.5, 29.0], "elements": "O O O O Si O O Si O O O Si O O Si O O Si O O O O O O O O O O Si O Si O Si O O Si O Si O O O O Si O Si O O Si O O Si Si Si O O Si O O O O O Si Si O Si Si O Si Si Si O O O O O O O O O O Hf Hf Hf Hf Hf O Hf O O Hf Hf O O O O O O O O Hf O O O Hf Hf O Hf O O Hf Hf O Hf O O Hf O O O O O O Hf O O Hf Hf Hf O O Hf Hf Hf O Hf O O O O O O O O O O O Yb O O Yb Yb O Ga O O O O O O Ga Ga O Yb Ga", "tags": "01000010101100001000110010110110011101110110101010101000111111100011011021212121222121112212122222112212122111122221211112211211211122221111122111111111111111111111", "positions_angstrom": [[1.927, 1.31, 7.706], [7.221, 10.5, 11.572], [3.949, 4.829, 5.934], [0.362, 1.265, 5.585], [1.901, 1.433, 6.073], [4.692, 8.739, 5.45], [6.541, 7.971, 12.53], [2.369, 4.428, 6.064], [2.032, 1.914, 14.712], [0.579, 6.617, 7.508], [-0.139, 6.228, 12.435], [6.278, 4.187, 12.117], [9.398, 4.539, 7.285], [5.057, 4.369, 8.135], [8.849, 8.543, 6.13], [2.846, 0.21, 5.558], [0.85, 8.624, 11.691], [0.757, 1.27, 8.822], [10.086, 7.746, 5.409], [2.122, 8.178, 5.929], [6.699, 2.638, 12.234], [8.949, 8.668, 12.143], [7.41, 8.107, 5.497], [7.438, 3.297, 8.511], [2.728, 3.857, 11.519], [5.612, 6.641, 6.744], [4.892, 7.763, 9.396], [2.484, 8.248, 9.901], [5.364, 5.053, 6.704], [1.805, 5.129, 17.51], [3.372, 5.085, 12.339], [6.166, 9.104, 7.568], [8.04, 3.655, 7.034], [1.79, 2.631, 17.834], [0.304, 5.008, 9.622], [8.287, 7.421, 9.075], [9.86, 1.13, 8.017], [10.946, 2.329, 14.463], [2.625, 0.112, 11.225], [0.756, 2.25, 10.043], [2.357, 2.89, 5.511], [7.39, 8.45, 9.968], [7.431, 8.887, 11.531], [6.804, 4.389, 6.223], [0.552, 5.26, 13.567], [1.598, 4.3, 7.52], [4.248, 8.757, 11.756], [5.981, 8.136, 6.261], [7.248, 0.763, 14.07], [1.528, 5.65, 5.31], [4.222, 10.329, 11.322], [9.491, 1.085, 6.43], [6.494, 4.566, 9.06], [8.904, 10.156, 5.978], [3.611, 9.394, 7.756], [0.962, 7.053, 5.991], [4.84, 4.619, 12.933], [9.572, 7.209, 10.084], [7.418, 5.99, 8.882], [0.772, 10.253, 9.482], [5.961, 4.444, 10.553], [6.557, 1.077, 12.636], [3.83, 7.678, 10.607], [8.875, 8.168, 7.704], [4.966, 9.235, 8.647], [0.256, 5.11, 8.023], [3.634, 6.256, 11.283], [10.085, 7.607, 11.576], [3.306, 9.262, 6.157], [1.645, 9.477, 10.554], [4.93, 10.377, 9.822], [8.444, 2.309, 6.21], [3.631, 6.208, 23.086], [3.589, -0.142, 19.488], [3.627, 0.959, 23.089], [10.676, 9.164, 15.711], [7.129, 8.648, 23.144], [3.702, 2.454, 19.5], [5.376, 0.998, 21.134], [5.423, -0.335, 17.541], [10.63, 4.837, 21.614], [5.38, 2.251, 22.718], [1.88, 7.5, 22.716], [10.623, 3.79, 17.528], [8.878, 7.501, 22.716], [1.725, -0.034, 17.256], [1.646, 6.417, 19.054], [10.73, -0.054, 19.408], [8.878, 1.001, 21.134], [1.88, 2.25, 22.717], [2.037, 1.03, 19.026], [3.63, 8.649, 23.148], [5.315, 4.801, 17.514], [1.881, 3.722, 21.328], [1.875, 1.0, 21.132], [3.63, 3.4, 23.146], [10.628, 6.205, 23.086], [8.877, 6.25, 21.132], [2.225, 5.567, 13.446], [1.869, -0.219, 15.26], [7.128, 6.207, 23.086], [10.63, 3.396, 23.14], [5.465, 7.601, 17.566], [3.632, 10.087, 21.619], [10.678, 9.051, 17.737], [7.129, 0.958, 23.089], [7.129, 4.837, 21.615], [3.961, 0.317, 15.291], [10.63, 5.088, 19.464], [8.868, 6.341, 19.029], [5.238, 1.085, 18.97], [8.879, 8.974, 21.328], [7.129, 10.087, 21.619], [10.63, 8.645, 23.14], [7.13, 3.399, 23.143], [8.66, 1.09, 18.969], [5.377, 6.248, 21.129], [4.454, 6.566, 15.201], [7.236, 7.55, 19.323], [4.471, 2.08, 17.219], [7.216, 5.06, 19.493], [5.379, 3.722, 21.329], [5.379, 7.499, 22.716], [9.811, 2.609, 18.785], [7.172, 5.744, 15.272], [8.88, 2.251, 22.717], [7.081, 8.946, 17.87], [5.375, 4.85, 15.52], [5.379, 8.972, 21.33], [5.508, 2.869, 14.919], [3.48, 3.792, 17.97], [5.633, 6.195, 18.992], [10.631, 10.087, 21.617], [1.883, 8.973, 21.33], [3.63, 4.836, 21.616], [8.879, 3.723, 21.327], [7.048, -0.215, 19.54], [8.803, 7.543, 14.384], [7.018, 1.814, 18.026], [1.845, 7.688, 17.522], [10.252, 2.88, 15.808], [10.63, 0.955, 23.089], [1.878, 6.248, 21.132], [3.618, 5.418, 19.408], [0.351, 3.623, 13.375], [0.222, 5.734, 15.084], [4.757, 8.692, 15.796], [10.481, 0.788, 14.149], [8.871, -0.274, 17.528], [6.194, 1.113, 16.019], [2.336, 6.48, 15.687], [3.381, 4.115, 15.834], [8.934, 6.392, 15.888], [8.83, 7.702, 17.303], [2.7, 8.526, 15.012], [6.916, 9.344, 15.767], [4.941, 0.768, 12.413], [9.179, 5.203, 17.289], [10.5, 7.645, 19.267], [3.746, 2.265, 15.374], [7.353, 6.701, 13.563], [7.427, 5.149, 12.615], [8.842, 9.673, 14.707], [1.335, 3.841, 10.466]]}, "run_times": ["melt and quench of 2 cells with the learned potential PET-MAD, 64 runs (164 atoms): 2,583 to 5,877 s each on 4 vCPUs (AMD EPYC, Intel Xeon).", "r²SCAN relaxation in VASP, 128 runs (164 atoms): 961 to 6,635 s each on 16 vCPUs (AMD EPYC, Intel Xeon).", "HSE06 single point in VASP, 4 runs (164 atoms): 1,147 to 1,885 s each on 16 vCPUs (AMD EPYC, Intel Xeon)."]}